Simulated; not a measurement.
{"material": "an amorphous solid of 49.3% PbO, 50.7% SiO₂ by moles", "nominal_atomic_percent": {"O": 60.12, "Pb": 19.65, "Si": 20.23}, "how_its_cells_were_made": "The learned potential PET-MAD-S 1.6 cooled 6 melts of about 99 atoms (starting temperature 3600 to 4400 K) at 78 to 96 K/ps, with its pressure corrected to DFT's, to 45% of their starting temperature, and then to 300 K in a few ps. VASP, in r²SCAN+rVV10 without spin, then relaxed each glass's atoms and volume at 0 K. Springs kept the hot anions from pairing. So fast a quench leaves more disorder than a real glass has, and the composition may really crystallise or unmix.", "cell": "Number 1 of 6. One cell's values scatter about the glass's.", "atoms_in_the_cell": {"O": 60, "Pb": 20, "Si": 20}, "structure": {"method": "A learned potential's quench, last relaxed in r²SCAN+rVV10 by our DFT code.", "cubic_cell_side_angstrom": 11.639, "positions_angstrom": {"O": [[5.55, 9.8, 6.99], [1.27, 3.25, 3.0], [4.62, 3.99, 0.63], [0.53, 5.79, 3.04], [2.85, 5.16, 2.09], [6.14, 8.71, 1.87], [8.68, 10.49, 0.89], [2.21, 3.93, 11.11], [7.19, 3.03, 9.08], [9.77, 6.78, 10.78], [4.69, 6.58, 1.02], [5.09, 0.27, 5.54], [6.55, 4.75, 5.51], [10.24, 7.38, 3.76], [9.37, 4.95, 4.47], [4.0, 2.09, 10.59], [10.36, 8.22, 8.51], [7.67, 1.78, 6.43], [8.26, 11.23, 7.96], [4.4, 4.47, 9.62], [4.64, 3.09, 4.84], [3.69, 8.79, 2.79], [3.68, 5.9, 7.42], [1.57, 1.29, 5.48], [4.48, 11.25, 11.18], [9.03, 1.83, 10.63], [2.48, 9.51, 0.02], [6.98, 3.03, 3.41], [5.66, 9.41, 4.41], [11.42, 4.01, 6.25], [11.25, 2.84, 0.09], [10.32, 9.46, 10.73], [3.49, 9.7, 9.21], [7.06, 7.17, 11.61], [1.08, 10.53, 6.74], [3.1, 6.74, 9.86], [0.38, 6.64, 5.59], [7.59, 3.89, 11.53], [11.12, 9.65, 1.57], [2.72, 10.65, 4.75], [4.93, 8.69, 11.17], [0.19, 11.12, 4.19], [9.32, 1.82, 1.64], [7.52, 10.93, 5.45], [0.54, 7.51, 10.23], [7.88, 6.59, 3.01], [5.32, 5.0, 3.08], [8.42, 7.22, 5.61], [5.69, 6.64, 8.86], [5.14, 11.11, 2.5], [6.5, 1.41, 11.18], [10.04, 9.06, 6.32], [7.92, 7.88, 7.89], [0.85, 5.63, 8.0], [10.85, 0.24, 0.1], [5.39, 0.56, 8.9], [9.86, 0.29, 5.98], [2.46, 5.1, 4.68], [10.03, 6.17, 7.16], [1.09, 8.32, 3.69]], "Pb": [[2.87, 3.94, 6.43], [3.88, 1.07, 3.84], [3.01, 8.36, 4.86], [11.34, 2.29, 4.65], [1.85, 7.79, 8.24], [8.62, 4.08, 6.4], [6.09, 7.07, 6.49], [1.5, 10.3, 2.28], [6.92, 9.73, 8.92], [3.58, 11.24, 7.61], [10.75, 10.66, 7.92], [7.38, 0.46, 1.85], [7.68, 5.77, 9.88], [8.51, 4.07, 2.13], [5.8, 2.4, 7.46], [0.16, 4.98, 10.14], [1.54, 2.23, 0.92], [2.14, 7.33, 0.32], [8.81, 7.85, 1.35], [9.81, 10.1, 4.33]], "Si": [[9.36, 7.75, 7.08], [8.9, 6.48, 4.24], [3.8, 3.68, 10.89], [3.8, 9.81, 10.78], [5.12, 9.55, 2.85], [10.24, 10.39, 0.45], [11.49, 5.55, 6.71], [1.33, 11.3, 5.35], [4.23, 5.97, 8.96], [5.11, 0.91, 10.45], [10.6, 7.98, 10.1], [5.71, 7.77, 0.59], [5.94, 10.54, 5.58], [5.9, 3.93, 4.24], [8.32, 0.31, 6.51], [7.58, 2.6, 10.57], [1.79, 4.77, 3.27], [4.44, 5.15, 1.77], [0.17, 7.04, 4.02], [10.1, 1.71, 0.22]]}}, "density": {"method": "The volume that VASP's r²SCAN+rVV10 gave after the learned potential's quench.", "known_error": "It was 4% from the measured density (root mean square) in 45 oxide glasses and dense films.", "g_per_cm3": 5.97}, "thermal_conductivity": {"method": "Calculated by the harmonic theory of Allen and Feldman, in r²SCAN+rVV10 without spin, by our plane-wave PAW DFT code. That relaxed the cell's atoms again at its volume, to 0.003 eV/Å, and found its force constants by perturbation theory, at 500 eV and Γ. They were interpolated to 4×4×4 wavevectors, with the long-ranged forces of the Born charges. A mode's diffusivity sums its couplings to the others by the heat flux, and we gave that sum's delta function a Gaussian's standard deviation of 1.1 meV, which is four spacings of the lower half of the modes. The modes have Bose–Einstein statistics, and the structure is frozen at every temperature. Anharmonicity, the long free paths of sound waves, any electrons' heat and a film's interfaces are left out.", "known_error": "It usually reads low, and it failed its check on films. For about 55 bulk oxide glasses at room temperature, it gave a median 0.8 of the measured value, and 0.65 to 1.1 for eight in ten. About a quarter of those were measured as diffusivities, which we multiplied by our own heat capacities. For 19 oxide and nitride films the median was 0.8 too, but that range was 0.5 to 1.6, and it predicted the changes between one laboratory's films no better than assuming none. In–Zn and In–Ga–Zn oxides read 0.45 to 0.75, and no oxide of Hf or Zr could be checked. Other temperatures are nearly unchecked, and the cold values can be much lower still, as Si₃N₄'s was at 100 K.", "at_300_k_w_per_m_k": 0.487, "along_x_y_and_z_at_300_k_w_per_m_k": [0.473, 0.543, 0.446], "by_temperature_w_per_m_k": {"100 K": 0.285, "150 K": 0.365, "200 K": 0.42, "250 K": 0.458, "300 K": 0.487, "400 K": 0.526, "500 K": 0.55, "600 K": 0.566}}, "dielectric_response": {"method": "Perturbation theory in r²SCAN+rVV10 by our DFT code, on a shifted 2×2×2 mesh, with the ions' part from the harmonic modes at Γ. One soft mode can dominate that part in a cell.", "known_error": "These weren't themselves checked against measurements. In 356 oxide cells both constants were a median 2% above those of a method in VASP, whose static constant erred by about 25% against measured oxides. That one was 1.6 to 1.8 times too high for five of nine films with much La or Zr, and only 0.4 to 0.6 of the four highest measured constants, those of Nb₂O₅, SrTa₂O₆, LaLuO₃ and a bismuth borate.", "electronic_dielectric_constant": 3.62, "static_dielectric_constant": 15.4, "mean_born_charges_e": {"O": -2.09, "Pb": 2.94, "Si": 3.34}}, "run_times": ["r²SCAN+rVV10 relaxation, perturbation theory with a field and Allen–Feldman sums in our DFT code (100 atoms): 481 s on 16 vCPUs (AMD EPYC)."]}